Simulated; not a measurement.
{"formula": "C12H20N2O2S", "space_group": "P2_1", "property": "electric field gradients and quadrupole couplings", "method": {"name": "r²SCAN+rVV10", "program": "dft", "known_error": "In our tests on 74 crystals, 83 quadrupole couplings of various elements lay typically 10% from the measured ones, and within 25% four times in five, though small ones can be far off."}, "notes": ["The gradients are for atoms at rest. Vzz is the tensor's principal value of largest size. A coupling is the size of eQVzz/h, for the isotope's tabulated quadrupole moment Q (Stone, IAEA, INDC(NDS)-0833, 2021). A site's number counts its element's sites in the structure's order.", "Our tests had no ²H, and no ¹⁴N in a molecule. Where water or a CH₃, NH₃ or NH₄ group turns, a measured coupling is an average, and can be far smaller.", "The remaining notes are on the crystal's structure and ground state.", "In a crystal of molecules, the gap in r²SCAN+rVV10 was typically 35 to 45% narrower than by G₀W₀ in our tests."], "caution": "Some of these results are doubtful; see the notes after them.", "structure": {"cell": {"a": 5.117, "b": 8.435, "c": 15.588, "beta": 95.67}, "sites": [["C", "2a", 0.0339, 0, 0.0812], ["C", "2a", 0.0284, 0.5604, 0.7625], ["C", "2a", 0.0678, 0.1234, 0.1533], ["C", "2a", 0.0583, 0.1178, 0.5396], ["C", "2a", 0.0758, 0.7825, 0.1915], ["C", "2a", 0.1114, 0.9052, 0.2635], ["C", "2a", 0.1744, 0.8464, 0.109], ["C", "2a", 0.1861, 0.7628, 0.6671], ["C", "2a", 0.2573, 1.0042, 0.5842], ["C", "2a", 0.2546, 0.8496, 0.882], ["C", "2a", 0.4188, 0.0857, 0.6585], ["C", "2a", 0.4257, 0.932, 0.5194], ["H", "2a", 0.0482, 0.5621, 0.5166], ["H", "2a", 0.0824, 0.653, 0.4159], ["H", "2a", 0.0346, 0.8622, 0.3222], ["H", "2a", 0.1087, 0.0484, 0.0234], ["H", "2a", 0.133, 0.2526, 0.8216], ["H", "2a", 0.1437, 0.7595, 0.057], ["H", "2a", 0.1564, 0.223, 0.5181], ["H", "2a", 0.1763, 0.4773, 0.9344], ["H", "2a", 0.1989, 0.2192, 0.3186], ["H", "2a", 0.1774, 0.6726, 0.2114], ["H", "2a", 0.2404, 0.5401, 0.7736], ["H", "2a", 0.2763, 0.1543, 0.1664], ["H", "2a", 0.2925, 0.1236, 0.7072], ["H", "2a", 0.3208, 0.9305, 0.28], ["H", "2a", 0.3046, 0.8584, 0.4737], ["H", "2a", 0.3869, 0.8672, 0.1193], ["H", "2a", 0.415, 0.3616, 0.4488], ["H", "2a", 0.4297, 0.5079, 0.3111], ["H", "2a", 0.4884, 0.6909, 0.3659], ["H", "2a", 0.4909, 0.527, 0.5169], ["O", "2a", 0.0868, 0.8833, 0.6177], ["O", "2a", 0.42, 0.7319, 0.6831], ["N", "2a", 0.0128, 0.178, 0.3048], ["N", "2a", 0.0685, 0.7659, 0.8725], ["S", "2a", 0.4906, 0.9711, 0.8987]], "relaxed_in": "r²SCAN+rVV10", "starting_structure": "a measured one from the Crystallography Open Database"}, "values": {"sites": {"C1": {"Vzz_1e21_V_per_m2": 0.98, "asymmetry": 0.6}, "C2": {"Vzz_1e21_V_per_m2": 2.56, "asymmetry": 0.45}, "C3": {"Vzz_1e21_V_per_m2": 4.08, "asymmetry": 0.11}, "C4": {"Vzz_1e21_V_per_m2": 0.58, "asymmetry": 0.28}, "C5": {"Vzz_1e21_V_per_m2": -0.56, "asymmetry": 0.79}, "C6": {"Vzz_1e21_V_per_m2": 0.58, "asymmetry": 0.52}, "C7": {"Vzz_1e21_V_per_m2": -0.52, "asymmetry": 0.74}, "C8": {"Vzz_1e21_V_per_m2": -2.3, "asymmetry": 0.95}, "C9": {"Vzz_1e21_V_per_m2": 4.89, "asymmetry": 0.03}, "C10": {"Vzz_1e21_V_per_m2": -3.14, "asymmetry": 0.18}, "C11": {"Vzz_1e21_V_per_m2": 0.75, "asymmetry": 0.64}, "C12": {"Vzz_1e21_V_per_m2": 0.73, "asymmetry": 0.47}, "H1": {"Vzz_1e21_V_per_m2": 2.81, "asymmetry": 0.04, "isotope": "2H", "quadrupole_coupling_size_MHz": 0.194, "highest_NQR_line_MHz": 0.147}, "H2": {"Vzz_1e21_V_per_m2": 2.83, "asymmetry": 0.03, "isotope": "2H", "quadrupole_coupling_size_MHz": 0.196, "highest_NQR_line_MHz": 0.148}, "H3": {"Vzz_1e21_V_per_m2": 2.76, "asymmetry": 0.02, "isotope": "2H", "quadrupole_coupling_size_MHz": 0.191, "highest_NQR_line_MHz": 0.144}, "H4": {"Vzz_1e21_V_per_m2": 2.72, "asymmetry": 0.02, "isotope": "2H", "quadrupole_coupling_size_MHz": 0.188, "highest_NQR_line_MHz": 0.142}, "H5": {"Vzz_1e21_V_per_m2": 2.68, "asymmetry": 0.02, "isotope": "2H", "quadrupole_coupling_size_MHz": 0.185, "highest_NQR_line_MHz": 0.14}, "H6": {"Vzz_1e21_V_per_m2": 2.77, "asymmetry": 0.02, "isotope": "2H", "quadrupole_coupling_size_MHz": 0.192, "highest_NQR_line_MHz": 0.145}, "H7": {"Vzz_1e21_V_per_m2": 2.83, "asymmetry": 0.03, "isotope": "2H", "quadrupole_coupling_size_MHz": 0.196, "highest_NQR_line_MHz": 0.148}, "H8": {"Vzz_1e21_V_per_m2": 2.68, "asymmetry": 0.02, "isotope": "2H", "quadrupole_coupling_size_MHz": 0.185, "highest_NQR_line_MHz": 0.14}, "H9": {"Vzz_1e21_V_per_m2": 3.27, "asymmetry": 0.2, "isotope": "2H", "quadrupole_coupling_size_MHz": 0.226, "highest_NQR_line_MHz": 0.181}, "H10": {"Vzz_1e21_V_per_m2": 2.75, "asymmetry": 0.02, "isotope": "2H", "quadrupole_coupling_size_MHz": 0.19, "highest_NQR_line_MHz": 0.144}, "H11": {"Vzz_1e21_V_per_m2": 2.63, "asymmetry": 0.03, "isotope": "2H", "quadrupole_coupling_size_MHz": 0.182, "highest_NQR_line_MHz": 0.138}, "H12": {"Vzz_1e21_V_per_m2": 2.57, "asymmetry": 0.05, "isotope": "2H", "quadrupole_coupling_size_MHz": 0.178, "highest_NQR_line_MHz": 0.136}, "H13": {"Vzz_1e21_V_per_m2": 2.8, "asymmetry": 0.03, "isotope": "2H", "quadrupole_coupling_size_MHz": 0.193, "highest_NQR_line_MHz": 0.147}, "H14": {"Vzz_1e21_V_per_m2": 2.68, "asymmetry": 0.02, "isotope": "2H", "quadrupole_coupling_size_MHz": 0.185, "highest_NQR_line_MHz": 0.139}, "H15": {"Vzz_1e21_V_per_m2": 2.84, "asymmetry": 0.03, "isotope": "2H", "quadrupole_coupling_size_MHz": 0.196, "highest_NQR_line_MHz": 0.149}, "H16": {"Vzz_1e21_V_per_m2": 2.72, "asymmetry": 0.02, "isotope": "2H", "quadrupole_coupling_size_MHz": 0.188, "highest_NQR_line_MHz": 0.142}, "H17": {"Vzz_1e21_V_per_m2": 2.83, "asymmetry": 0.04, "isotope": "2H", "quadrupole_coupling_size_MHz": 0.196, "highest_NQR_line_MHz": 0.149}, "H18": {"Vzz_1e21_V_per_m2": 2.81, "asymmetry": 0.03, "isotope": "2H", "quadrupole_coupling_size_MHz": 0.194, "highest_NQR_line_MHz": 0.147}, "H19": {"Vzz_1e21_V_per_m2": 2.82, "asymmetry": 0.03, "isotope": "2H", "quadrupole_coupling_size_MHz": 0.195, "highest_NQR_line_MHz": 0.148}, "H20": {"Vzz_1e21_V_per_m2": 2.79, "asymmetry": 0.04, "isotope": "2H", "quadrupole_coupling_size_MHz": 0.192, "highest_NQR_line_MHz": 0.146}, "O1": {"Vzz_1e21_V_per_m2": 16.6, "asymmetry": 0.51, "isotope": "17O", "quadrupole_coupling_size_MHz": 10.3, "highest_NQR_line_MHz": 2.95}, "O2": {"Vzz_1e21_V_per_m2": -12.8, "asymmetry": 0.65, "isotope": "17O", "quadrupole_coupling_size_MHz": 7.94, "highest_NQR_line_MHz": 2.23}, "N1": {"Vzz_1e21_V_per_m2": -9.07, "asymmetry": 0.25, "Vzz_axis": "at 83° to the line to its nearest atom, an H", "isotope": "14N", "quadrupole_coupling_size_MHz": 4.48, "highest_NQR_line_MHz": 3.64}, "N2": {"Vzz_1e21_V_per_m2": 3.98, "asymmetry": 0.07, "Vzz_axis": "at 18° to its shortest bond (to C)", "isotope": "14N", "quadrupole_coupling_size_MHz": 1.97, "highest_NQR_line_MHz": 1.51}, "S": {"Vzz_1e21_V_per_m2": 18.7, "asymmetry": 0.13, "isotope": "33S", "quadrupole_coupling_size_MHz": 31.4, "highest_NQR_line_MHz": 15.7}}}, "ground_state": {"method": "r²SCAN+rVV10", "program": "dft", "energy_above_hull_meV_per_atom": 127, "magnetic_order": "none"}, "notes_on_the_results": {"notes": ["By Löwdin's projections, N1's p orbital along the axis of Vzz holds 1.66 electrons, and the two across it 1.23 each on average; N2's p orbital along the axis of Vzz holds 1.20 electrons, and the two across it 1.37 each on average. These counts move charge from anions to cations, so they compare only between sites with like neighbours, and to about 0.03 electron. In our tests such counts followed large changes of a gradient, but not always those of about 10%.", "Where the asymmetry is near 1, Vzz's sign and axis say little."]}, "run_times": {"this_property": ["r²SCAN+rVV10 single point with electric field gradients (74 atoms, 72 k-points): 46 s on 16 vCPUs (Intel Xeon).", "r²SCAN+rVV10 single point (74 atoms, 72 k-points): 42 s on 16 vCPUs (AMD EPYC).", "Together these used 23 vCPU-minutes."]}}